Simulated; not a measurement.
{"material": "amorphous Sn₆₅Si₂₅In₁₀ oxide", "nominal_atomic_percent": {"In": 3.39, "O": 66.1, "Si": 8.47, "Sn": 22.03}, "how_its_cells_were_made": "The learned potential PET-MAD-S 1.6 cooled 6 melts of about 100 atoms (starting temperature 3400 to 4000 K) at 75 to 87 K/ps, with its pressure corrected to DFT's, to 45% of their starting temperature, and then to 300 K in a few ps. VASP, in r²SCAN+rVV10 without spin, then relaxed each glass's atoms and volume at 0 K. Springs kept the hot anions from pairing. So fast a quench leaves more disorder than a real glass has, and the composition may really crystallise or unmix.", "cell": "Number 5 of 6. One cell's values scatter about the glass's.", "atoms_in_the_cell": {"In": 4, "O": 66, "Si": 8, "Sn": 22}, "structure": {"method": "A learned potential's quench, last relaxed in r²SCAN+rVV10 by our DFT code.", "cubic_cell_side_angstrom": 10.9, "positions_angstrom": {"In": [[4.26, 9.19, 2.43], [0.15, 1.86, 1.39], [7.8, 1.56, 3.66], [9.05, 8.04, 6.81]], "O": [[5.96, 7.98, 8.7], [8.25, 3.17, 10.78], [8.0, 3.8, 3.38], [10.16, 1.6, 7.55], [7.44, 8.14, 5.41], [8.43, 9.74, 7.82], [6.63, 0.37, 0.17], [10.21, 4.79, 9.34], [5.52, 6.3, 4.35], [5.39, 8.94, 4.1], [2.62, 1.49, 8.14], [4.04, 0.33, 2.07], [1.59, 7.63, 5.24], [7.31, 10.55, 2.87], [2.55, 8.91, 0.96], [7.48, 2.11, 5.64], [8.37, 4.9, 5.83], [5.39, 8.39, 0.83], [10.13, 3.21, 4.54], [0.42, 2.48, 10.19], [1.07, 0.3, 2.61], [4.47, 10.81, 6.52], [0.67, 7.55, 2.24], [3.77, 6.5, 10.76], [1.64, 5.29, 4.24], [9.66, 9.54, 2.15], [4.16, 1.89, 4.52], [9.0, 6.43, 0.58], [1.87, 2.83, 3.1], [0.58, 0.03, 0.13], [5.62, 3.93, 5.15], [5.18, 2.6, 7.12], [3.34, 7.24, 2.93], [3.85, 8.16, 6.11], [6.28, 5.44, 7.67], [9.64, 5.68, 3.63], [8.87, 10.9, 5.12], [3.09, 10.0, 4.25], [7.98, 2.72, 8.08], [10.84, 7.35, 7.79], [6.6, 0.51, 8.05], [0.93, 6.4, 10.59], [10.49, 8.75, 10.45], [6.13, 2.48, 2.34], [9.13, 1.42, 1.99], [7.84, 8.95, 10.84], [4.82, 2.07, 9.87], [9.98, 8.25, 4.88], [2.02, 9.87, 6.56], [2.42, 4.38, 8.93], [3.08, 3.68, 6.12], [1.43, 1.45, 5.32], [8.37, 6.93, 8.5], [6.88, 5.37, 1.78], [6.61, 6.06, 10.26], [7.43, 7.73, 2.94], [0.78, 4.16, 6.83], [0.28, 10.2, 8.38], [2.8, 6.02, 6.87], [3.46, 2.7, 1.15], [2.55, 8.37, 8.97], [4.8, 10.12, 9.51], [9.17, 0.26, 10.05], [10.61, 3.96, 1.37], [3.97, 4.54, 3.11], [2.1, 4.82, 1.28]], "Si": [[9.07, 4.42, 4.47], [6.36, 7.7, 4.26], [2.93, 3.75, 2.18], [4.46, 2.89, 5.7], [6.77, 6.51, 8.75], [2.26, 4.54, 7.36], [3.54, 9.74, 5.81], [10.55, 10.27, 9.83]], "Sn": [[8.7, 4.5, 1.23], [1.06, 4.4, 10.4], [5.94, 4.34, 3.19], [6.96, 3.8, 6.78], [8.31, 0.77, 6.95], [1.12, 3.43, 4.99], [8.57, 9.33, 3.91], [5.1, 1.55, 0.81], [6.87, 9.9, 9.31], [4.23, 8.23, 9.95], [10.07, 6.86, 9.72], [3.37, 6.59, 4.82], [0.69, 9.49, 1.52], [7.07, 7.26, 0.9], [1.83, 7.91, 7.26], [0.26, 6.84, 4.04], [9.51, 2.83, 9.27], [2.35, 6.85, 1.16], [4.54, 0.95, 8.29], [2.71, 0.91, 3.58], [1.12, 0.7, 7.23], [8.3, 10.73, 1.06]]}}, "density": {"method": "The volume that VASP's r²SCAN+rVV10 gave after the learned potential's quench.", "known_error": "It was 4% from the measured density (root mean square) in 45 oxide glasses and dense films.", "g_per_cm3": 5.58}, "thermal_conductivity": {"method": "Calculated by the harmonic theory of Allen and Feldman, in r²SCAN+rVV10 without spin, by our plane-wave PAW DFT code. That relaxed the cell's atoms again at its volume, to 0.003 eV/Å, and found its force constants by perturbation theory, at 500 eV and Γ. They were interpolated to 4×4×4 wavevectors, with the long-ranged forces of the Born charges. A mode's diffusivity sums its couplings to the others by the heat flux, and we gave that sum's delta function a Gaussian's standard deviation of 1.2 meV, which is four spacings of the lower half of the modes. The modes have Bose–Einstein statistics, and the structure is frozen at every temperature. Anharmonicity, the long free paths of sound waves, any electrons' heat and a film's interfaces are left out.", "known_error": "It usually reads low, and it failed its check on films. For about 55 bulk oxide glasses at room temperature, it gave a median 0.8 of the measured value, and 0.65 to 1.1 for eight in ten. About a quarter of those were measured as diffusivities, which we multiplied by our own heat capacities. For 19 oxide and nitride films the median was 0.8 too, but that range was 0.5 to 1.6, and it predicted the changes between one laboratory's films no better than assuming none. In–Zn and In–Ga–Zn oxides read 0.45 to 0.75, and no oxide of Hf or Zr could be checked. Other temperatures are nearly unchecked, and the cold values can be much lower still, as Si₃N₄'s was at 100 K.", "at_300_k_w_per_m_k": 0.658, "along_x_y_and_z_at_300_k_w_per_m_k": [0.646, 0.688, 0.64], "by_temperature_w_per_m_k": {"100 K": 0.372, "150 K": 0.49, "200 K": 0.568, "250 K": 0.621, "300 K": 0.658, "400 K": 0.705, "500 K": 0.731, "600 K": 0.746}}, "dielectric_response": {"method": "Perturbation theory in r²SCAN+rVV10 by our DFT code, on a shifted 2×2×2 mesh, with the ions' part from the harmonic modes at Γ. One soft mode can dominate that part in a cell.", "known_error": "These weren't themselves checked against measurements. In 356 oxide cells both constants were a median 2% above those of a method in VASP, whose static constant erred by about 25% against measured oxides. That one was 1.6 to 1.8 times too high for five of nine films with much La or Zr, and only 0.4 to 0.6 of the four highest measured constants, those of Nb₂O₅, SrTa₂O₆, LaLuO₃ and a bismuth borate.", "electronic_dielectric_constant": 3.75, "static_dielectric_constant": 11.0, "mean_born_charges_e": {"In": 3.29, "O": -1.95, "Si": 3.27, "Sn": 4.06}}, "run_times": ["r²SCAN+rVV10 relaxation, perturbation theory with a field and Allen–Feldman sums in our DFT code (100 atoms): 676 s on 16 vCPUs (AMD EPYC)."]}